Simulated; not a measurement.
{"formula": "Cs2RbCo(CN)6", "space_group": "P2_1/c", "property": "band gap", "method": {"name": "HSE06, without phonons or spin–orbit coupling, but for the values that name the coupling", "program": "dft", "known_error": "In our tests on eight compounds of Cr, Fe, Co or Ni without moments, HSE06's gap was always wider than the measured one, by 0.5 to 2.3 eV, about as much as it lay above plain r²SCAN's."}, "notes": ["If this gap lies between the filled and the empty d levels of Co, HSE06 may overstate it, since in pyrite it sets such levels over 1 eV farther apart than GW does (Zhang and Jiang, 2021, Front. Chem. 9, 747972).", "Coordinates of k are in the reciprocal axes of the conventional cell.", "The remaining notes are on the crystal's structure and ground state.", "r²SCAN puts the magnetic metals Cr, Fe and Co too low in energy beside many of their compounds, so this crystal's energy above the hull may be too high."], "structure": {"cell": {"a": 7.75, "b": 8.274, "c": 13.471, "beta": 124.13}, "sites": [["Cs", "4e", 0.2209, 0.0738, 0.7466], ["Rb", "2a", 0, 0, 0], ["Co", "2d", 0.5, 0, 0.5], ["C", "4e", 0.2681, 0.1208, 0.4657], ["C", "4e", 0.3377, 0.6888, 0.9532], ["C", "4e", 0.4233, 0.0296, 0.3424], ["N", "4e", 0.121, 0.1935, 0.442], ["N", "4e", 0.2343, 0.6957, 0.4234], ["N", "4e", 0.377, 0.0516, 0.245]], "relaxed_in": "r²SCAN", "starting_structure": "a calculated one from the Open Quantum Materials Database"}, "values": {"band_gap_eV": 6.93, "gap_type": "direct", "valence_top_at": "zone-boundary point k = (0.5, 0.5, −0.5)", "conduction_bottom_at": "zone-boundary point k = (0.5, 0.5, −0.5)", "least_direct_gap_eV": 6.93, "band_gap_with_spin_orbit_eV": 6.9}, "ground_state": {"method": "r²SCAN", "program": "dft", "energy_above_hull_meV_per_atom": 26, "band_gap_eV": 4.9, "magnetic_order": "none"}, "notes_on_the_results": {"notes": ["The gap with spin–orbit coupling is HSE06's, less the 0.03 eV that the coupling takes from the gap in r²SCAN on this structure."]}, "run_times": {"this_property": ["HSE06 single point with band energies (32 atoms, 8 k-points, bands at 4 k-points): 39 s on 32 vCPUs (AMD EPYC).", "r²SCAN+SOC single point with band energies (32 atoms, 18 k-points, with a search for the band edges over many further k-points): 35 s on 16 vCPUs (AMD EPYC).", "Together these used 30 vCPU-minutes.", "Of these, the runs added for a study of the band edges with spin–orbit coupling (methods run: r²SCAN+SOC) used 9.3 vCPU-minutes.", "A calculation may also rest on runs that weren't added for it."]}}